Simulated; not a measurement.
{"property": "core-level binding energies and their shifts (XPS)", "surface": "amorphous SiO₂ with 4.1 F per nm²", "species": "Hf(NEt2)4 (tetrakis(diethylamido)hafnium), adsorbed whole. Its Hf is bonded to 1 O of the surface; 1 of its N is bonded to 1 Si of the surface.", "structure_from": "r²SCAN+rVV10 in our DFT code relaxed it, after a search with a learned potential. It's the lowest structure found in which the adsorbate stays whole, and its reactions, which may lead lower, weren't searched for. In that functional it lies at -1.35 eV from the clean slab and the free adsorbate.", "series": ["Core levels after adsorption of compounds of Hf on amorphous SiO₂ with 4.1 F per nm², changing the ligands", "Core levels after adsorption of Hf(NEt2)4 on amorphous SiO₂, changing how the surface is ended"], "slab": "The slab was cut from a glass that the learned potential PET-MAD-S 1.6 quenched from the melt, and that r²SCAN+rVV10 relaxed to zero stress. Its lower part is held, and the cut bonds there are capped with H or OH. That potential chose which silanols to condense, and annealed the top, and r²SCAN+rVV10 then chose among several forms. F took the place of every silanol's OH, and one Si bears two. Here its cell has 54 O, 29 Si, 46 H, 6 F, Hf, 16 C and 4 N in all, on 1.45 nm², which makes 0.69 of the added species per nm². This is one patch of 1.5 nm² of one glass, whose sites differ from each other and from other patches'. It has strained small rings, and hollows about 5 Å deep. Its highest filled level lies at its back. The clean face is metastable, as a rearranged form of a slab of 95 atoms lies about 1.6 eV lower in r²SCAN+rVV10.", "definition": "A binding energy is the energy that takes one electron out of that atom's core shell, with the other electrons relaxed and the nuclei held, as in the main line of an X-ray photoelectron spectrum (XPS). It counts from the clean face's vacuum level, with the substrate's own lines held where they are on the clean face, as spectra are aligned in practice. A measured spectrum counts from the sample's Fermi level, and so lies several eV lower, so it's the distances between the lines here, the substrate's included, that compare with one. A shift is this line less the other, so that a positive one is a higher binding energy. Its initial-state part is the change in the depth of the shell's Kohn–Sham level without a hole, and its final-state part is the rest, which is negative where the hole is better screened. Satellites, multiplets and vibrations are left out.", "method": "Plane-wave PAW DFT in VASP 6.6.1, in r²SCAN, HSE06 and PBEsol, all on that one structure, with a cutoff of 450 eV, real-space projectors, Gaussian smearing of 0.05 eV, the Γ point, and the Coulomb kernel cut off across the vacuum. The PAW files are O, Si_GW, H, F, Hf_sv_GW, C and N_GW. Each energy is the difference of two self-consistent total energies, with and without the hole (ΔSCF). The hole is spherical and has no spin, and the rest of the core is frozen. The runs have no spin. The electron leaves the slab. Our own classical correction turns the thin slab, with a hole in every cell, into a thick solid with one hole. It treats the hole as a charge in a layered dielectric (after Komsa and Pasquarello, Phys. Rev. Lett. 110, 095505, 2013), whose permittivity is the slab's own answer to a field in r²SCAN. With a hole the bands' fillings are held, with few or no empty bands, so VASP's warnings of too few bands and of their order are expected. The energy is minimised until a step gains under 3 meV, or for at most 16 steps (twice, if those still gain over 30), in PBEsol from the ground state's orbitals, and then in each other functional from the last one's. That aims at the state which grows out of the ground state, though where the hole pulls an empty level down, electrons can drift into it. Charges are Bader's, from critic2, and count the hole's own. They're only a rough guide to a shift, since a hole makes its atom's basin swell, and the border between two atoms of one element moves easily. So a species' gain of Bader electrons overstates what the hole draws from the slab, most of all where its atom is bonded to the surface. A bond here is a distance within about 0.4 Å of the sum of two covalent radii.", "scale": "The calculation gives only differences, so each functional is made to match one measured line of each element, which no shift depends on: Hf 4f7/2 at 14.2 eV from the Fermi level in hafnium (as given by the X-Ray Data Booklet), with HSE06 made to match r²SCAN on HfCl4 gas instead; N 1s at 405.52 eV in NH3 gas (as given by Jana and Herbert, 2023); C 1s at 290.84 eV in CH4 gas (as given by Wang and Chong, 2025); Si 2p3/2 at 107.1 eV in SiH4 gas (our estimate from the 107.3 eV that Ozaki et al., 2016 give for Si 2p, which we take for the doublet's centre); O 1s at 539.9 eV in H2O gas (as given by Ozaki et al., 2016). ", "known_errors": "Our lab check was on OH, water and small molecules on oxides, half of them on TiO₂. r²SCAN missed 14 measured shifts between two lines of one element in one sample by 0.30 eV on average, or 11% of their mean size (HSE06 by 0.31 eV and PBEsol by 0.29 eV), and by 1.1 at most, and had the right sign in 14 of the 14 of 0.2 eV or more. It missed 4 distances between lines of unlike elements by 0.34 eV on average, or 0.16% (HSE06 by 0.26 eV and PBEsol by 0.53 eV), and by 0.5 at most. That met our own marks. It had no case like this one, with such a species on this sort of substrate, so these values' errors may be larger. A transition metal's own line in a compound is less sure: r²SCAN missed 6 measured shifts of Ti, Cr, Fe and Co between gases by 0.45 eV on average, or 18% (HSE06 by 0.30 eV). The scale of Hf is set in a metallic crystal, and carries over to other materials less well. On such scales r²SCAN's binding energies of gases were off from measurements by -0.1 to +0.1 eV for Sn, -1.2 to -0.3 eV for Ti, -1.1 to -0.3 eV for Cr, +0.3 to +0.4 eV for Fe and +0.2 to +0.9 eV for Co (at most 0.3%), and no other element was tested. A distance between such a line and another element's has that error too, and shifts between like compounds should be surer. On the molecules by which we chose the PAW files, r²SCAN's shifts differed on average from those of all-electron PySCF, whose whole core relaxes, by 0.04 eV for Hf (2%; 3 molecules; 0.25 eV in the final-state part alone), 0.04 eV for N (1%; 8 molecules; 0.02 eV in the final-state part alone), 0.05 eV for C (1%; 10 molecules; 0.03 eV in the final-state part alone), 0.18 eV for Si (7%; 6 molecules; 0.11 eV in the final-state part alone) and 0.03 eV for O (2%; 8 molecules; 0.05 eV in the final-state part alone). In tests on a few insulators and semiconductors, a line moved by 0.03 eV on average and 0.16 at most with the holes twice as far apart, at the same coverage (21 holes, in PBEsol); by 0.03 eV on average and 0.10 at most with a thicker slab (9 holes, in PBEsol); by 0.01 eV on average and 0.08 at most with a finer k-mesh (15 holes, in PBEsol); by 0.03 eV on average and 0.13 at most with a cutoff of 600 eV and exact projectors (9 holes, in r²SCAN). Between our thin slabs of one compound, the distance of the substrate's own lines from each other varies by up to about 0.4 eV (0.7 in SrTiO₃). No shift of a surface species from a free molecule was checked against measurements, and such a one also has the error of the face's vacuum level. The lines are for this coverage, and include the field of the species in the other cells. In three PBEsol tests outside metals, a quarter of the coverage moved a line by 0.14 to 0.37 eV, or 14 to 27% of the species' change to the vacuum level. A line also depends on its structure: bonds 0.02 Å shorter moved one molecule's Hf 4f by 0.22 eV.", "substrate": {"about": "Its own lines are of a hole on one atom near the clean slab's middle, which is only 5 Å under its outermost atoms, moved by their initial-state shifts to the mean of that element's atoms there.", "binding_energy_eV": {"Si 2p3/2": {"r²SCAN": 109.51, "HSE06": 109.57, "PBEsol": 109.25}, "O 1s": {"r²SCAN": 538.8, "HSE06": 538.8, "PBEsol": 538.77}}, "standard_deviation_of_those_atoms'_levels_in_r²SCAN_eV": {"Si": 0.17, "O": 0.17}, "electronic_permittivity_in_the_slab's_middle_in_r²SCAN": 2.3, "change_of_the_vacuum_level_from_the_clean_face's_in_r²SCAN_eV": -1.03}, "lines": [{"line": "Hf 4f7/2", "atom": "Hf1", "which_is": "Hf in Hf(NEt2)4, bonded to 4 N, and to O of the surface", "atoms_like_it_with_itself": 1, "bond_lengths_ang": {"N": [2.02, 2.03, 2.07, 2.31], "surface O": [2.31]}, "height_over_the_clean_face's_outermost_heavy_atom_ang": 1.7, "binding_energy_eV": {"r²SCAN": 21.17, "HSE06": 21.19, "PBEsol": 20.83}, "shifts": [{"from": "free Hf(NEt2)4's Hf bonded to 4 N", "eV": {"r²SCAN": 1.12, "HSE06": 1.15, "PBEsol": 1.06}, "initial-state_part_in_r²SCAN_eV": 1.67, "final-state_part_in_r²SCAN_eV": -0.55}], "in_r²SCAN": {"bader_charge_without_and_with_the_hole_e": [2.36, 2.35], "species'_gain_of_bader_electrons_with_the_hole": 0.11, "correction_for_the_hole's_images_already_included_eV": 2.56}}, {"line": "N 1s", "atom": "N2", "which_is": "N in Hf(NEt2)4, bonded to 2 C and Hf, and to Si of the surface", "atoms_like_it_with_itself": 1, "bond_lengths_ang": {"C": [1.49, 1.51], "Hf": [2.31], "surface Si": [1.9]}, "height_over_the_clean_face's_outermost_heavy_atom_ang": 0.6, "binding_energy_eV": {"r²SCAN": 404.72, "HSE06": 404.86, "PBEsol": 404.85}, "shifts": [{"from": "free Hf(NEt2)4's N bonded to 2 C and Hf", "eV": {"r²SCAN": 2.18, "HSE06": 2.25, "PBEsol": 2.11}, "initial-state_part_in_r²SCAN_eV": 2.68, "final-state_part_in_r²SCAN_eV": -0.5}], "in_r²SCAN": {"bader_charge_without_and_with_the_hole_e": [-1.44, -1.28], "species'_gain_of_bader_electrons_with_the_hole": 0.15, "correction_for_the_hole's_images_already_included_eV": 2.48}}, {"line": "C 1s", "atom": "C3", "which_is": "C in Hf(NEt2)4, bonded to 2 H, N and C", "atoms_like_it_with_itself": 7, "bond_lengths_ang": {"H": [1.09, 1.1], "N": [1.46], "C": [1.52]}, "height_over_the_clean_face's_outermost_heavy_atom_ang": 2.5, "binding_energy_eV": {"r²SCAN": 291.14, "HSE06": 291.19, "PBEsol": 291.13}, "shifts": [{"from": "free Hf(NEt2)4's C bonded to 2 H, N and C (the mean of 8 such atoms, at 290.67 eV in r²SCAN, which lie from 290.57 to 290.90)", "eV": {"r²SCAN": 0.47, "HSE06": 0.47, "PBEsol": 0.44}, "initial-state_part_in_r²SCAN_eV": 1.01, "final-state_part_in_r²SCAN_eV": -0.54}], "in_r²SCAN": {"bader_charge_without_and_with_the_hole_e": [0.42, -0.73], "species'_gain_of_bader_electrons_with_the_hole": 0.07, "range_of_the_like_atoms'_initial-state_shifts_from_this_one_eV": [-0.14, 0.35], "correction_for_the_hole's_images_already_included_eV": 2.57}}, {"line": "C 1s", "atom": "C4", "which_is": "C in Hf(NEt2)4, bonded to 2 H, N and C", "atoms_like_it_with_itself": 1, "bond_lengths_ang": {"H": [1.09, 1.1], "N": [1.51], "C": [1.52]}, "height_over_the_clean_face's_outermost_heavy_atom_ang": 0.7, "binding_energy_eV": {"r²SCAN": 291.74, "HSE06": 291.82, "PBEsol": 291.69}, "shifts": [{"from": "free Hf(NEt2)4's C bonded to 2 H, N and C (the mean of 8 such atoms, at 290.67 eV in r²SCAN, which lie from 290.57 to 290.90)", "eV": {"r²SCAN": 1.07, "HSE06": 1.11, "PBEsol": 1.01}, "initial-state_part_in_r²SCAN_eV": 1.71, "final-state_part_in_r²SCAN_eV": -0.64}], "in_r²SCAN": {"bader_charge_without_and_with_the_hole_e": [0.3, -0.77], "species'_gain_of_bader_electrons_with_the_hole": 0.09, "correction_for_the_hole's_images_already_included_eV": 2.48}}, {"line": "N 1s", "atom": "N5", "which_is": "N in Hf(NEt2)4, bonded to 2 C and Hf", "atoms_like_it_with_itself": 3, "bond_lengths_ang": {"C": [1.46, 1.46], "Hf": [2.02]}, "height_over_the_clean_face's_outermost_heavy_atom_ang": 1.4, "binding_energy_eV": {"r²SCAN": 403.19, "HSE06": 403.24, "PBEsol": 403.35}, "shifts": [{"from": "free Hf(NEt2)4's N bonded to 2 C and Hf", "eV": {"r²SCAN": 0.65, "HSE06": 0.63, "PBEsol": 0.62}, "initial-state_part_in_r²SCAN_eV": 1.22, "final-state_part_in_r²SCAN_eV": -0.57}], "in_r²SCAN": {"bader_charge_without_and_with_the_hole_e": [-1.26, -1.19], "species'_gain_of_bader_electrons_with_the_hole": 0.07, "range_of_the_like_atoms'_initial-state_shifts_from_this_one_eV": [-0.23, 0.06], "correction_for_the_hole's_images_already_included_eV": 2.53}}, {"line": "C 1s", "atom": "C6", "which_is": "C in Hf(NEt2)4, bonded to 3 H and C", "atoms_like_it_with_itself": 8, "bond_lengths_ang": {"H": [1.09, 1.09, 1.09], "C": [1.53]}, "height_over_the_clean_face's_outermost_heavy_atom_ang": 1.5, "binding_energy_eV": {"r²SCAN": 290.4, "HSE06": 290.43, "PBEsol": 290.38}, "shifts": [{"from": "free Hf(NEt2)4's C bonded to 3 H and C", "eV": {"r²SCAN": 0.41, "HSE06": 0.42, "PBEsol": 0.4}, "initial-state_part_in_r²SCAN_eV": 0.97, "final-state_part_in_r²SCAN_eV": -0.56}], "in_r²SCAN": {"bader_charge_without_and_with_the_hole_e": [0.01, -1.13], "species'_gain_of_bader_electrons_with_the_hole": 0.05, "range_of_the_like_atoms'_initial-state_shifts_from_this_one_eV": [-0.12, 0.5], "correction_for_the_hole's_images_already_included_eV": 2.52}}, {"line": "Si 2p3/2", "atom": "Si7", "which_is": "surface Si bonded to 4 O, and to N of the species", "atoms_like_it_with_itself": 1, "bond_lengths_ang": {"O": [1.67, 1.68, 1.71, 1.81], "species N": [1.9]}, "height_over_the_clean_face's_outermost_heavy_atom_ang": -1.2, "binding_energy_eV": {"r²SCAN": 109.03, "HSE06": 109.12, "PBEsol": 108.76}, "shifts": [{"from": "the substrate's own line", "eV": {"r²SCAN": -0.48, "HSE06": -0.45, "PBEsol": -0.49}, "initial-state_part_in_r²SCAN_eV": 0.11, "final-state_part_in_r²SCAN_eV": -0.59}], "in_r²SCAN": {"bader_charge_without_and_with_the_hole_e": [3.2, 3.24], "correction_for_the_hole's_images_already_included_eV": 2.42}}, {"line": "O 1s", "atom": "O8", "which_is": "surface O bonded to 2 Si, and to Hf of the species", "atoms_like_it_with_itself": 1, "bond_lengths_ang": {"Si": [1.61, 1.81], "species Hf": [2.31]}, "height_over_the_clean_face's_outermost_heavy_atom_ang": -0.5, "binding_energy_eV": {"r²SCAN": 537.99, "HSE06": 538.01, "PBEsol": 537.97}, "shifts": [{"from": "the substrate's own line", "eV": {"r²SCAN": -0.81, "HSE06": -0.79, "PBEsol": -0.8}, "initial-state_part_in_r²SCAN_eV": -0.25, "final-state_part_in_r²SCAN_eV": -0.56}], "in_r²SCAN": {"bader_charge_without_and_with_the_hole_e": [-1.59, -0.92], "correction_for_the_hole's_images_already_included_eV": 2.44}}], "agreement_of_the_functionals": {"shifts_whose_sign_they_agree_on": 8, "shifts_whose_sign_they_disagree_on": 0, "their_mean_span": "0.06 eV, or 7% of the shifts' mean size"}, "clean_face's_top_atoms'_binding_energies_in_r²SCAN_eV": ["Si bonded to F and 3 O, 1.6 Å deep: 109.78", "O bonded to 2 Si, 2.7 Å deep: 538.83", "Si bonded to 2 F and 2 O, 1.5 Å deep: 110.30", "Si bonded to 4 O, 2.1 Å deep: 109.64"], "structure": {"about": "In Å, with z along the outward normal. The atoms with lines are numbered, and the rest of the species and the slab's nearest atoms follow.", "cell_ang": [[12.048, 0.0, 0.0], [-0.184, 12.041, 0.0], [0.0, 0.0, 27.0]], "atoms": ["Hf1 0.00 0.00 0.00", "N2 0.81 1.85 -1.13", "C3 0.79 -2.79 0.78", "C4 -0.04 3.08 -0.99", "N5 0.92 -1.78 -0.27", "C6 -3.96 1.15 -0.22", "Si7 0.60 1.43 -2.96", "O8 -0.57 0.25 -2.23", "C 3.09 -2.75 -1.10", "C 1.69 -2.23 -1.42", "C 0.08 -4.07 0.34", "H 3.67 -2.02 -0.52", "H 3.07 -3.68 -0.53", "H 3.64 -2.94 -2.03", "H 1.79 -1.40 -2.12", "H 1.15 -3.02 -1.97", "H 1.78 -3.04 1.20", "H 0.24 -2.33 1.61", "H -0.89 -3.84 -0.08", "H 0.66 -4.61 -0.41", "H -0.05 -4.73 1.20", "C 2.22 -0.86 3.52", "C 2.15 0.01 2.26", "N 0.80 0.40 1.87", "C 0.06 1.04 2.95", "C 0.76 2.23 3.61", "H 3.24 -1.20 3.67", "H 1.57 -1.73 3.43", "H 1.92 -0.31 4.41", "H 2.79 0.89 2.40", "H 2.58 -0.56 1.43", "H -0.19 0.31 3.73", "H -0.91 1.38 2.56", "H 1.08 2.97 2.86", "H 1.65 1.92 4.16", "H 0.09 2.72 4.31", "C 3.18 1.06 -1.02", "C 2.20 2.16 -0.67", "C -0.07 3.71 0.39", "H 2.88 0.10 -0.58", "H 3.28 0.92 -2.09", "H 4.17 1.31 -0.62", "H 2.52 3.11 -1.09", "H 2.16 2.28 0.42", "H -1.05 2.82 -1.31", "H 0.33 3.83 -1.70", "H 0.89 4.13 0.67", "H -0.79 4.53 0.37", "H -0.38 3.01 1.16", "C -2.69 1.04 0.61", "N -1.95 -0.21 0.53", "C -2.59 -1.35 1.17", "C -3.42 -2.23 0.25", "H -3.75 1.01 -1.28", "H -4.40 2.15 -0.10", "H -4.70 0.42 0.09", "H -2.02 1.86 0.31", "H -2.94 1.25 1.66", "H -3.21 -0.98 2.00", "H -1.82 -1.97 1.63", "H -3.81 -3.09 0.80", "H -2.81 -2.61 -0.57", "H -4.27 -1.69 -0.17", "Si -1.39 -0.83 -3.08", "O 1.71 2.61 -3.33", "O -0.62 2.18 -3.84", "O 1.36 0.14 -3.78", "O -2.97 -0.48 -3.01", "O 4.13 3.61 -2.89", "F -1.18 -2.27 -2.45", "F -5.40 -1.23 -2.39", "O -0.85 -0.91 -4.61", "F -3.63 -2.92 -3.16", "F -1.54 5.96 -1.99", "Si 2.96 3.30 -3.98", "Si 0.75 -0.84 -4.94", "F -5.38 -4.18 -1.71", "O -2.17 4.31 -3.86", "Si -1.08 3.45 -4.73", "Si -4.19 -1.46 -3.35", "F 6.72 3.42 -2.87", "O 1.26 -2.41 -5.11", "O 3.62 2.24 -5.00", "O 0.07 4.49 -5.21"]}, "run_times": ["the ground state of a slab in VASP, in PBEsol and then r²SCAN and then HSE06, with its answer to a field (156 atoms): 1,440 s on 16 vCPUs (Intel Xeon).", "a core hole of a slab in VASP, in PBEsol and then r²SCAN and then HSE06, 8 runs (156 atoms): 844 to 1,541 s each on 16 vCPUs (AMD EPYC, Intel Xeon)."]}